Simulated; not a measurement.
{"property": "hyperfine couplings of a paramagnetic defect, as ESR and ENDOR would see them", "host": "polar orthorhombic HfO₂", "formula": "HfO2", "defect": "Si on a site of Hf next to Si on a site of Hf", "symbol": "Si_Hf–Si_Hf", "charge": 1, "spin_S": "1/2", "method": "Every coupling is calculated by DFT, and not measured, in the plane-wave PAW program VASP 6.6.1 (a patched build), with the tensors as in Szász, Hornos, Marsman and Gali (Phys. Rev. B 88, 075202). Each is under its method's name: the screened hybrid HSE06; DD-PBE0, an unscreened hybrid with a share of 1/ε∞ = 0.212 of exact exchange (with ε∞ from r²SCAN in our DFT code); the meta-GGA r²SCAN; or the GGA PBEsol. With less exact exchange a trapped carrier tends to spread further. The cell has 144 sites, on r²SCAN's lattice from our DFT code, with the Γ point alone, a cutoff of 400 eV and the PAW files Hf_sv, O and Si_GW. The starting structure and the spin came from an earlier search over sites, shapes and spins, in r²SCAN and HSE06 in our DFT code. HSE06 relaxed it at that spin, aiming at forces under 0.05 eV/Å. Each method was then made self-consistent at that one structure and spin, from HSE06's orbitals. The contact term includes VASP's perturbative term for the core's polarisation at O, which VASP finds with a GGA's potential in every method. It leaves out the frozen core's polarisation at Hf and Si. No quadrupole coupling is given for Hf, as the field gradient there depends too much on the PAW file or on spin–orbit coupling. The calculation is scalar-relativistic, with no spin–orbit coupling, and so has no g shift and no orbital term. It has no vibrations either. Nuclear spins, moments and abundances are from EasySpin's table, after Stone (IAEA INDC(NDS)-0658 and 0650).", "lab_check": "For nuclei other than transition-metal guests' own, the method passed its check against 73 measured couplings of 45 centres: HSE06's median error in a coupling's size was 7%, with 65 within 30%. DD-PBE0's was 7%, r²SCAN's 10% and PBEsol's 19%. HSE06's median error in 16 measured quadrupole couplings' sizes was 8%, and 58 of 71 centres had the point group of their source's model. Signs weren't checked, and many of the measured values were read from abstracts or from others' tables. Another 8 measured centres have no finished calculation.", "known_error": "In tests in HSE06 on a few centres, the largest coupling of the atom with the most spin changed by up to 7% in a cell twice as large (5 centres, in SiC, AlN, Si₃N₄ and HfO₂), by up to 3% with a higher cutoff and finer grids (9 centres), and by under 1% when relaxed further (10). In the first two of those tests, weaker couplings changed by up to 11% and 6%. All of those were at the Γ point. For five more centres in smaller cells of InGaZnO₄, In₂O₃ and ZnO, three of them at a mean-value point, the higher cutoff and finer grids changed none by over 4%. In narrower gaps the spin reaches further, and the errors are larger: for Se⁺ in Si, in PBEsol, 512 sites on a mesh changed the nearest Si's coupling by about 20%, and a weaker one by over a factor of two. Each PAW file was tested on a few small radicals or free ions, against all-electron X2C in PySCF in the same functional, with the coupling's operator by our own code. Each isotope below has VASP's error in a for the worst test with s-like spin, and for the worst with pure p or d spin, whose a comes from polarisation alone, where there was such a test. Those errors are percentages of the all-electron HSE06 value, and a positive one lies on the side away from zero. With p or d spin, much of r²SCAN's and PBEsol's difference from HSE06 in a is this error in the core's treatment, so b and the atoms' spins compare the functionals more fairly. The field gradients weren't tested in that way. Quadrupole couplings of B, Zn, Ga, Ge and In may be somewhat off. Searching 61 defects again, with three times the random moves, found a lower state at 7 of their 183 stable charges (4%).", "definitions": "Couplings are for H = S·A·I, with the state's whole spin S, and include the sign of the isotope's magnetic moment. The isotropic part a is the contact term. The axial part b is half of the dipolar principal value of largest size, so an axial tensor has a + 2b along its axis and a − b across it. At g = 2, 28.0 MHz splits a line by 1 mT. Vzz is the electric field gradient's principal value of largest size, and η is |Vxx − Vyy|/|Vzz|. In the methods other than HSE06, b and Vzz are from the principal values whose axes lie nearest to HSE06's. An atom's spin is the net spin, in electrons, of all the space that is nearer to it than to any other atom, so a vacancy's is shared among its neighbours. The parts by angular momentum are those within its PAW sphere, which misses much of a diffuse orbital and can take in some of a neighbour's. Places are in Å from the defect's middle. They and the axes are in the Cartesian frame of the primitive cell below. A small v is a vacancy.", "notes": ["The search met a lower state, at this charge or another, in which the host had rearranged further or another defect had formed. That state wasn't taken as a start.", "In the search for starts this host's cell held electrons even around isovalent Zr, so a weakly held electron may be partly the host's own."], "structure_in_HSE06": {"in_words": "One Si lies 0.39 Å from a 7-fold site of Hf, with 5 O at 1.69 to 1.81 Å. One Si lies 0.64 Å from a 7-fold site of Hf, with 4 O at 1.64 to 1.67 Å. Those two atoms are 4.05 Å apart. Of the host's other atoms, these have drawn apart: Hf–O from 2.24 to 2.94 Å.", "atoms_as_element_x_y_z_spin": ["Si 1.24 1.60 0.07 -0.01", "Si -1.24 -1.60 -0.07 0.00", "O -2.38 -2.65 -0.60 0.00", "O -1.04 -0.26 -1.01 0.06", "O -1.00 -1.85 1.56 0.01", "O 0.19 -2.23 -0.65 0.00", "O 0.24 2.76 -0.62 0.00", "O 1.61 0.33 -1.08 0.00", "O 2.73 2.30 -0.53 0.00", "O 1.55 2.20 1.70 0.22", "O 0.07 0.65 1.07 0.72", "O 2.44 -0.18 1.41 0.00", "O -3.04 -0.02 1.36 0.00"]}, "spin_on_all_atoms_by_element": {"HSE06": {"Hf": -0.01, "O": 1.03, "Si": -0.02}, "DD-PBE0": {"Hf": -0.01, "O": 1.03, "Si": -0.02}, "r²SCAN": {"Hf": -0.01, "O": 1.03, "Si": -0.02}, "PBEsol": {"Hf": -0.01, "O": 1.02, "Si": -0.01}}, "isotopes": {"²⁹Si": {"I": "1/2", "γ/2π_MHz/T": -8.465, "natural_abundance_percent": 4.6832, "tests_on_radicals": {"with s-like spin": {"all_electron_a_in_HSE06_MHz": -416, "VASP's_error_percent": {"HSE06": 1, "r²SCAN": -5, "PBEsol": 2}}, "with pure p spin": {"all_electron_a_in_HSE06_MHz": -145, "VASP's_error_percent": {"HSE06": 3, "r²SCAN": -15, "PBEsol": 8}}, "VASP's_error_in_b_in_HSE06_percent": -1}}, "¹⁷O": {"I": "5/2", "γ/2π_MHz/T": -5.774, "Q_barn": -0.0256, "natural_abundance_percent": 0.038, "tests_on_radicals": {"with s-like spin": {"all_electron_a_in_HSE06_MHz": -275, "VASP's_error_percent": {"HSE06": 3, "r²SCAN": 15, "PBEsol": 6}}, "with pure p spin": {"all_electron_a_in_HSE06_MHz": -58.8, "VASP's_error_percent": {"HSE06": 5, "r²SCAN": 69, "PBEsol": 19}}, "VASP's_error_in_b_in_HSE06_percent": 2}}, "¹⁷⁷Hf": {"I": "7/2", "γ/2π_MHz/T": 1.728, "Q_barn": 3.37, "natural_abundance_percent": 18.6, "tests_on_radicals": {"with pure d spin": "none", "with s-like spin": {"all_electron_a_in_HSE06_MHz": 511, "VASP's_error_percent": {"HSE06": 10, "r²SCAN": 10, "PBEsol": 12}}, "VASP's_error_in_b_in_HSE06_percent": -7}}}, "about_the_shells": "No symmetry was imposed on the runs. The approximate point group has those of the crystal's operations that keep the nearby atoms within 0.07 Å (0.2 Å in a flexible network, if its bonds match), and the main spins and their couplings within 15%, in HSE06 or on a mesh if one was run. Spins and tensors are averaged over it, since the supercell and its k-point often have less symmetry than the defect. Where they split like nuclei by more than that, the group found is too low. A shell is the nuclei of one element that lie about as far from the defect's middle and whose principal values match within about 5% of the largest, by symmetry or by chance. Its values are their mean, and its place, neighbours and axis are those of one of them. Only the defect's own atoms, those with the most spin and the most strongly coupled are given, and none that lies nearly as close to the defect's image in the next cell. The values are for one frozen structure, whose spin can be gathered on fewer atoms than ESR finds. A real centre that hops or tunnels between like distortions shows their average, and one on another of the host's sites may differ.", "approximate_point_group": "C1", "shells": [{"nucleus": "²⁹Si", "count": 1, "role": "the defect's own", "place_Å": "1.24 1.60 0.07", "from_the_nearest_atom_with_the_most_spin_Å": 1.81, "neighbours": "5 O at 1.69 to 1.81 Å", "spin_on_each_atom": {"HSE06": -0.014, "DD-PBE0": -0.013, "r²SCAN": -0.014, "PBEsol": -0.01}, "spin_in_its_sphere_in_HSE06": {"s": -0.004, "p": -0.007, "d": -0.003}, "isotropic_a_MHz": {"HSE06": 32.2, "DD-PBE0": 31.3, "r²SCAN": 30.0, "PBEsol": 26.3}, "axial_b_MHz": {"HSE06": -0.47, "DD-PBE0": -0.46, "r²SCAN": -0.33, "PBEsol": -0.35}, "principal_values_in_HSE06_MHz": [33.1, 32.3, 31.3]}, {"nucleus": "²⁹Si", "count": 1, "role": "the defect's own", "place_Å": "-1.24 -1.60 -0.07", "from_the_nearest_atom_with_the_most_spin_Å": 2.84, "neighbours": "4 O at 1.64 to 1.67 Å", "spin_on_each_atom": {"HSE06": -0.004, "DD-PBE0": -0.003, "r²SCAN": -0.004, "PBEsol": -0.002}, "spin_in_its_sphere_in_HSE06": {"p": -0.001, "d": -0.001}, "isotropic_a_MHz": {"HSE06": 3.27, "DD-PBE0": 3.25, "r²SCAN": 3.95, "PBEsol": 4.3}, "axial_b_MHz": {"HSE06": -0.34, "DD-PBE0": -0.33, "r²SCAN": -0.31, "PBEsol": -0.34}, "principal_values_in_HSE06_MHz": [3.76, 3.44, 2.59], "axis_of_b_in_HSE06": "0.54 0.80 0.26"}, {"nucleus": "¹⁷O", "count": 1, "role": "the one with the most spin in HSE06", "place_Å": "0.07 0.65 1.07", "neighbours": "1 Si at 1.81 Å and 2 Hf at 2.32 to 2.65 Å", "spin_on_each_atom": {"HSE06": 0.723, "DD-PBE0": 0.705, "r²SCAN": 0.663, "PBEsol": 0.572}, "spin_in_its_sphere_in_HSE06": {"s": 0.012, "p": 0.609}, "isotropic_a_MHz": {"HSE06": -50.8, "DD-PBE0": -46.4, "r²SCAN": -88.9, "PBEsol": -27.8}, "core's_part_of_a_in_HSE06_MHz": 98.9, "axial_b_MHz": {"HSE06": -115, "DD-PBE0": -112, "r²SCAN": -106, "PBEsol": -89.7}, "principal_values_in_HSE06_MHz": [-280, 64.0, 63.9], "axis_of_b_in_HSE06": "0.49 0.57 0.66", "quadrupole_coupling_eQVzz/h_MHz": {"HSE06": -10.5, "DD-PBE0": -10.2, "r²SCAN": -9.2, "PBEsol": -7.16}, "η_in_HSE06": 0.6}, {"nucleus": "¹⁷O", "count": 1, "place_Å": "1.55 2.20 1.70", "from_the_nearest_atom_with_the_most_spin_Å": 2.23, "neighbours": "1 Si at 1.76 Å and 2 Hf at 2.17 to 2.29 Å", "spin_on_each_atom": {"HSE06": 0.217, "DD-PBE0": 0.226, "r²SCAN": 0.24, "PBEsol": 0.264}, "spin_in_its_sphere_in_HSE06": {"s": 0.007, "p": 0.191}, "isotropic_a_MHz": {"HSE06": -42.6, "DD-PBE0": -40.5, "r²SCAN": -51.0, "PBEsol": -29.6}, "core's_part_of_a_in_HSE06_MHz": 31.8, "axial_b_MHz": {"HSE06": -37.6, "DD-PBE0": -38.8, "r²SCAN": -40.7, "PBEsol": -42.5}, "principal_values_in_HSE06_MHz": [-118, -5.2, -4.8], "axis_of_b_in_HSE06": "0.72 0.69 -0.03", "quadrupole_coupling_eQVzz/h_MHz": {"HSE06": -3.03, "DD-PBE0": -2.97, "r²SCAN": -2.79, "PBEsol": -2.53}, "η_in_HSE06": 0.24}, {"nucleus": "¹⁷O", "count": 1, "place_Å": "-1.04 -0.26 -1.01", "from_the_nearest_atom_with_the_most_spin_Å": 2.53, "neighbours": "1 Si at 1.65 Å and 2 Hf at 2.17 to 2.31 Å", "spin_on_each_atom": {"HSE06": 0.062, "DD-PBE0": 0.066, "r²SCAN": 0.079, "PBEsol": 0.098}, "spin_in_its_sphere_in_HSE06": {"s": 0.003, "p": 0.055}, "isotropic_a_MHz": {"HSE06": -17.4, "DD-PBE0": -16.9, "r²SCAN": -21.3, "PBEsol": -14.9}, "core's_part_of_a_in_HSE06_MHz": 9.1, "axial_b_MHz": {"HSE06": -11.2, "DD-PBE0": -11.7, "r²SCAN": -13.8, "PBEsol": -15.8}, "principal_values_in_HSE06_MHz": [-39.9, -6.36, -6.06], "axis_of_b_in_HSE06": "0.47 0.40 0.79", "quadrupole_coupling_eQVzz/h_MHz": {"HSE06": -4.47, "DD-PBE0": -4.41, "r²SCAN": -4.18, "PBEsol": -3.77}, "η_in_HSE06": 0.37}, {"nucleus": "¹⁷⁷Hf", "count": 1, "place_Å": "0.81 -1.01 2.52", "from_the_nearest_atom_with_the_most_spin_Å": 2.32, "neighbours": "7 O at 2.04 to 2.32 Å", "spin_on_each_atom": {"HSE06": -0.006, "DD-PBE0": -0.006, "r²SCAN": -0.006, "PBEsol": -0.004}, "spin_in_its_sphere_in_HSE06": {"d": -0.005}, "isotropic_a_MHz": {"HSE06": -10.6, "DD-PBE0": -10.2, "r²SCAN": -10.5, "PBEsol": -9.02}, "axial_b_MHz": {"HSE06": -0.51, "DD-PBE0": -0.49, "r²SCAN": -0.49, "PBEsol": -0.39}, "principal_values_in_HSE06_MHz": [-11.6, -10.3, -9.87], "axis_of_b_in_HSE06": "0.29 -0.52 0.80"}, {"nucleus": "¹⁷⁷Hf", "count": 1, "place_Å": "0.68 3.95 2.64", "from_the_nearest_atom_with_the_most_spin_Å": 3.71, "neighbours": "7 O at 2.09 to 2.26 Å", "spin_on_each_atom": {"HSE06": 0.0, "DD-PBE0": 0.0, "r²SCAN": 0.0, "PBEsol": 0.001}, "spin_in_its_sphere_in_HSE06": {"d": -0.001}, "isotropic_a_MHz": {"HSE06": -4.22, "DD-PBE0": -4.2, "r²SCAN": -5.32, "PBEsol": -4.69}, "axial_b_MHz": {"HSE06": 0.23, "DD-PBE0": 0.23, "r²SCAN": 0.22, "PBEsol": 0.2}, "principal_values_in_HSE06_MHz": [-4.5, -4.4, -3.76], "axis_of_b_in_HSE06": "0.98 -0.18 -0.07"}, {"nucleus": "¹⁷⁷Hf", "count": 1, "place_Å": "3.39 1.21 2.63", "from_the_nearest_atom_with_the_most_spin_Å": 3.71, "neighbours": "7 O at 2.03 to 2.29 Å", "spin_on_each_atom": {"HSE06": -0.002, "DD-PBE0": -0.002, "r²SCAN": -0.002, "PBEsol": -0.002}, "spin_in_its_sphere_in_HSE06": {"d": -0.002}, "isotropic_a_MHz": {"HSE06": -4.25, "DD-PBE0": -4.29, "r²SCAN": -5.0, "PBEsol": -4.74}, "axial_b_MHz": {"HSE06": -0.12, "DD-PBE0": -0.11, "r²SCAN": -0.14, "PBEsol": -0.12}, "principal_values_in_HSE06_MHz": [-4.48, -4.18, -4.1], "axis_of_b_in_HSE06": "0.83 -0.44 0.34"}], "agreement_between_methods": {"about": "Each is against HSE06. The overlap is 1 − Σ|s − s′|/Σ(|s| + |s′|) over all atoms, and is 1 where their spins are the same. The counts and the mean are over the shells above that have a principal value of 5 MHz or more in HSE06, and the mean is of the changes' sizes, in the principal value whose axis lies nearest to that of HSE06's largest. DD-PBE0 has nearly HSE06's share of exact exchange in this host, so their agreement is little test.", "DD-PBE0": {"overlap_of_the_atoms'_spins": 0.98, "shells_with_the_same_sign_of_a": "5 of 5", "same_strongest_shell": true, "mean_change_in_the_largest_principal_value_percent": 2}, "r²SCAN": {"overlap_of_the_atoms'_spins": 0.94, "shells_with_the_same_sign_of_a": "5 of 5", "same_strongest_shell": true, "mean_change_in_the_largest_principal_value_percent": 10}, "PBEsol": {"overlap_of_the_atoms'_spins": 0.86, "shells_with_the_same_sign_of_a": "5 of 5", "same_strongest_shell": true, "mean_change_in_the_largest_principal_value_percent": 16}}, "host_crystal": {"space_group": "Pca2_1", "primitive_cell_Å": ["0.0000 5.0301 0.0000", "0.0000 0.0000 5.0588", "5.2461 0.0000 0.0000"], "supercell_matrix": [[-2, 1, -1], [1, -2, -1], [-1, -2, 1]], "nearest_image_Å": 12.4}, "run_times": ["a rough start in PBEsol or PBEsol+U, an HSE06 relaxation, and the couplings in HSE06 and then in the three other methods, in VASP (144 atoms): 6,773 s on 16 vCPUs (AMD EPYC)."]}